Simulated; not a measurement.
{"formula": "C24H34N2O2Si2", "space_group": "P-1", "property": "spin–orbit splittings at the band edges", "method": {"name": "r²SCAN with spin–orbit coupling", "program": "dft", "known_error": "In our tests on 11 semiconductors with no atom heavier than tellurium, r²SCAN's split-off energies were typically 5% under the measured ones (in Carrier and Wei, arXiv:cond-mat/0403409), while its gaps are usually too narrow, and its spin splittings have had only one test against measurement (Sakano et al., arXiv:1205.3005)."}, "notes": ["The bands, and so the gap, were made self-consistent with spin–orbit coupling, with no atom moved.", "The crystal has an inversion, which with time reversal keeps every level twofold, so no band's spins are split.", "Coordinates of k are in the reciprocal axes of the conventional cell.", "The remaining notes are on the crystal's structure and ground state.", "In a crystal of molecules, the gap in r²SCAN+rVV10 was typically 35 to 45% narrower than by G₀W₀ in our tests."], "values": {"r²SCAN_gap_without_the_coupling_eV": 4.11, "r²SCAN_gap_with_the_coupling_eV": 4.11, "valence_top_at": "zone-boundary point k = (0, 0, 0.5)", "conduction_bottom_at": "zone-boundary point k = (0, 0, 0.5)", "valence_spin_splitting_meV": 0, "valence_spin_splitting_coefficient_α_eV_Å": 0, "conduction_spin_splitting_meV": 0, "conduction_spin_splitting_coefficient_α_eV_Å": 0}, "structure": {"cell": {"a": 6.204, "b": 9.199, "c": 10.544, "alpha": 87.51, "beta": 73.05, "gamma": 82.98}, "sites": [["N", "2i", 0.1983, 0.1046, 0.1152], ["H", "2i", 0.0519, 0.8606, 0.0611], ["H", "2i", 0.024, 0.3784, 0.5541], ["H", "2i", 0.097, 0.2847, 0.8549], ["H", "2i", 0.1345, 0.9467, 0.3424], ["H", "2i", 0.1724, 0.6081, 0.2294], ["H", "2i", 0.1783, 0.4492, -0.0063], ["H", "2i", 0.1876, 0.2227, 0.5961], ["H", "2i", 0.1864, 0.7281, 0.7035], ["H", "2i", 0.2306, 0.0405, 0.7435], ["H", "2i", 0.246, 0.3992, 0.6251], ["H", "2i", 0.2602, 0.6736, 0.535], ["H", "2i", 0.3002, 0.9702, 0.8853], ["H", "2i", 0.3033, 0.8497, 0.5744], ["H", "2i", 0.3429, 0.025, 0.3915], ["H", "2i", 0.4216, 0.8466, 0.1414], ["H", "2i", 0.4547, 0.5715, 0.1299], ["H", "2i", 0.485, 0.7782, 0.2866], ["Si", "2i", 0.4, 0.3376, 0.3884], ["C", "2i", 0.1119, 0.1836, 0.9119], ["C", "2i", 0.1703, 0.2181, 0.0351], ["C", "2i", 0.1945, 0.3345, 0.5565], ["C", "2i", 0.2024, 0.36, 0.061], ["C", "2i", 0.2629, 0.1269, 0.2224], ["C", "2i", 0.272, 0.3825, 0.1716], ["C", "2i", 0.2899, 0.0701, 0.8261], ["C", "2i", 0.2961, 0.9932, 0.305], ["C", "2i", 0.3045, 0.2646, 0.2547], ["C", "2i", 0.3102, 0.7349, 0.6062], ["C", "2i", 0.3229, 0.5271, 0.2102], ["C", "2i", 0.4767, 0.8767, 0.2253], ["O", "2i", 0.3968, 0.5084, 0.3264]], "relaxed_in": "r²SCAN+rVV10", "starting_structure": "a measured one from the Crystallography Open Database"}, "ground_state": {"method": "r²SCAN+rVV10", "program": "dft", "energy_above_hull_meV_per_atom": 180, "magnetic_order": "none"}, "notes_on_the_results": {"notes": ["Without the coupling, neither edge is a threefold level that lies clear of the other bands, so no split-off energy is given."]}, "run_times": {"this_property": ["r²SCAN single point, 2 runs (64 atoms): 4 s (20 k-points) and 11 s (72 k-points) on 16 vCPUs (AMD EPYC).", "r²SCAN single point with band energies, 2 runs (64 atoms, 20 k-points): 11 s (bands at 24 k-points) and 31 s (bands at 104 k-points) on 16 vCPUs (AMD EPYC).", "r²SCAN+SOC single point with band energies (64 atoms, 20 k-points, with a search for the band edges over many further k-points): 25 s on 16 vCPUs (AMD EPYC).", "Together these used 22 vCPU-minutes."]}}